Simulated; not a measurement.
{"formula": "Cs2TeI6", "space_group": "Fm-3m", "property": "relaxed structure and ground state", "method": {"name": "BEEF-vdW", "program": "VASP 6.6.1", "in_general": "The crystal is relaxed with density functional theory in VASP, a plane-wave PAW code, using BEEF-vdW, a nonlocal van der Waals functional that was trained on molecules, solids and surfaces, with spin. DFT starts from a learned potential's guess (PET-MAD or PET-OMat) where that lies near the starting structure, and from the starting structure too where the guess goes far. A few collinear magnetic orders are tried wherever a moment survives, and the relaxation keeps the starting symmetry unless such an order lowers it. All this is at 0 K, for perfectly ordered crystals, without zero-point energy, spin–orbit coupling or a Hubbard U. VASP gives the energies, forces and stresses, and our own optimiser moves the atoms and the cell, with the stress corrected for the finite cutoff.", "caveats": ["Spin–orbit coupling, which is left out, may narrow this gap. In our tests on 207 iodides, pooled over methods from PBE and r²SCAN to hybrids and G₀W₀, it took 0.2 eV off the gap in the median, and up to 0.5."]}, "structure": {"cell": {"a": 12.249}, "sites": [["Cs", "8c", 0.25, 0.25, 0.25], ["Te", "4a", 0, 0, 0], ["I", "24e", 0.2447, 0, 0]], "relaxed_in": "BEEF-vdW", "starting_structure": "a calculated one from the Materials Project", "before_relaxation": {"space_group": "Fm-3m", "cell": {"a": 11.865}, "sites": [["Cs", "8c", 0.25, 0.25, 0.25], ["Te", "4a", 0, 0, 0], ["I", "24e", 0.2493, 0, 0]]}}, "values": {"volume_Å3_per_atom": 51.05, "density_g_per_cm3": 4.17, "formation_energy_eV_per_atom": -0.869, "band_gap_eV": 1.49, "least_direct_gap_eV": 1.76, "magnetic_order": "none"}, "measured": ["Measured at an unlisted temperature: a = 11.700 Å (Manojlovic, Bulletin of the Institute of Nuclear Sciences Boris Kidrich 6, 149, 1956; COD 1534979). The relaxed volume is 14.8% larger. Only the cell is compared, since that entry's coordinates are uncertain."], "notes_on_the_results": {"notes": ["Relaxed Cs₂TeI₆: space group Fm-3m, 9 atoms in the primitive cell, 51.05 Å³ per atom, 4.17 g/cm³", "Neighbours: Cs has 12 I at 4.33 Å [CsI₁₂ cuboctahedron]. Te has 6 I at 3.00 Å [TeI₆ octahedron]. I has 1 Te at 3.00 Å and 4 Cs at 4.33 Å.", "Formation energy: −0.869 eV per atom, from bcc Cs (space group Im-3m), trigonal Te (space group P3_121) and solid I₂ (space group Cmce).", "Magnetism: no moments survive from a start with parallel spins.", "Band gap (BEEF-vdW): 1.49 eV, indirect, from Γ to L. The least direct gap is 1.76 eV, at L. Spin–orbit coupling, which is left out, may narrow this gap. In our tests on 207 iodides, pooled over methods from PBE and r²SCAN to hybrids and G₀W₀, it took 0.2 eV off the gap in the median, and up to 0.5."]}, "run_times": {"this_calculation": ["VASP, BEEF-vdW single point (9 atoms, 16 k-points, spin-polarised, light settings): 78 s on 16 vCPUs (AMD EPYC).", "The learned potential PET-OMat, finite-difference Hessian to precondition DFT's relaxation, 2 runs (9 atoms): 10 to 11 s each on 4 vCPUs (Intel Xeon).", "VASP, BEEF-vdW relaxation, 2 runs (9 atoms): 2.6 min (16 k-points, 4 steps) and 2.8 min (4×4×4 k-mesh, 3 steps) on 16 vCPUs.", "VASP, BEEF-vdW single point with band energies (9 atoms, 3×3×3 k-mesh, bands at 42 k-points): 2.5 min on 16 vCPUs (AMD EPYC).", "Together these used 2.5 vCPU-hours."]}}